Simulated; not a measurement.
{"fragment": "cyclo[C(CHCH3)CHCHCHCH]", "formula": "C7H8", "face": "Ru(0001)", "about": "Part of a network of reactions for the thermal atomic layer deposition of Ru on itself. The slab was cut from the crystal at rev-vdW-DF2's lattice (a = 2.711, c = 4.276 Å), and is 6.4 Å thick, with its lowest 50% of atoms held. In rev-vdW-DF2's tests of this slab with Cl, CO and an adatom, a finer k-mesh than the energies' moved an energy of adsorption by up to 0.01 eV (0.5%), a wider cell (where the site was the same) by 0.01 eV (0.6%), and more held layers by 0.07 eV (3.3%), where the percentages are of those energies' mean size.", "method": "Plane-wave PAW DFT. rev-vdW-DF2 made the structures and vibrations, from starts that learned potentials proposed, and r²SCAN+rVV10, optB88-vdW and RPBE are single points on those structures. optB88-vdW is close kin to rev-vdW-DF2, so their agreement shows little, and RPBE has no dispersion, so it binds large fragments too weakly. A star marks what is adsorbed. Each fragment is alone in its cell on a clean face, where a film that grows is crowded and rough. Energies are electronic, with no zero-point energy unless they say so. The slab is Ru64, with its lowest 32 atoms held, in a cell of 1.02 nm² by 22.5 Å, with a dipole correction. Its k-mesh is 2×2 shifted for structures and 3×3 shifted for energies, which are extrapolated from a Gaussian smearing of 0.2 eV. Each energy had a search for lower electronic states. rev-vdW-DF2's also tested for a magnet, and the other methods have spin only where it found one. Free molecules and solids were relaxed in rev-vdW-DF2 too, in cells and meshes of their own, and each method has one cutoff for them and the slab. Atoms count as bonded within 1.22 times the sum of their covalent radii plus 0.1 Å, and hollows of different stacking aren't told apart. Wavenumbers are with the slab held still, so by the reduced mass the stretch of a bond to one of its atoms is too low, by up to about half where that atom is much the lighter.", "search": "The learned potential PET-MAD relaxed 64 starts, which were made by docking it at random sites. It then tried 32 changes to the lowest. Another learned potential relaxed 96 more starts. DFT relaxed 2 of the proposed structures.", "known_errors": ["Against 9 binding energies of H, O and small molecules on Ru, Rh and Ir, derived from measurements, the mean absolute error was 0.33 eV (29% of the mean size) in rev-vdW-DF2, 0.49 (43%) in r²SCAN+rVV10, 0.33 (29%) in optB88-vdW and 0.29 (25%) in RPBE. In rev-vdW-DF2, all of them were too strong. RPBE's error is mostly that of NH₃ and two alkanes, which it binds too weakly or not at all. In rev-vdW-DF2, 7 differences between them of over 0.2 eV (0.61 on average) were 25% off, and 100% had the right sign. So rev-vdW-DF2 missed our pass mark (0.2 eV and 25%, with differences under 50% off and 85% right in sign). Trends between faces are barely tested. No measured case had a halogen, a precursor or a large ligand, or was on Mo or a compound.", "A random 75 early fragments were searched again, about three times as hard and from another seed. In rev-vdW-DF2 that found a state over 0.1 eV lower (3% of a mean formation energy) in 6 of them, by at most 0.8 eV. The larger ones among them had had about 50 to 65 starts on PET-MAD, where later ones have 112."], "first_starts_that_became_something_else_on_PET-MAD": {"cyclo[C(CHCH3)CCHCHCH]* + H*": 6, "cyclo[C(CHCH3)CHCCHCH]* + H*": 1}, "adsorption_energy_eV": {"reaction": "cyclo[C(CHCH3)CHCHCHCH](g) → cyclo[C(CHCH3)CHCHCHCH]*", "rev-vdW-DF2": -3.75, "r²SCAN+rVV10": -4.21, "optB88-vdW": -3.57, "RPBE": -1.74, "range": "2.47 eV, 74% of their mean size (0.64 eV without RPBE)", "signs": "agree"}, "formation_energy_eV": {"reaction": "7 CH4(g) → cyclo[C(CHCH3)CHCHCHCH]* + 10 H2(g)", "rev-vdW-DF2": 4.52, "r²SCAN+rVV10": 5.13, "optB88-vdW": 4.65, "RPBE": 7.29, "range": "2.77 eV, 51% of their mean size (0.61 eV without RPBE)", "signs": "agree"}, "desorption": {"about": "Whole, by detailed balance with an ideal gas, assuming that every collision sticks with no barrier, on 15 sites a nm². It may react sooner. The adsorbate's atoms vibrate harmonically on a rigid slab, with imaginary modes and those under 50 cm⁻¹ raised to that, which understates the entropy of what is loosely bound.", "°C": [200, 300, 400], "rev-vdW-DF2_zero_point_change_on_adsorbing_eV": -0.02, "free_energy_of_adsorption_at_10_Pa_eV": {"rev-vdW-DF2": [-2.33, -2.03, -1.73], "r²SCAN+rVV10": [-2.79, -2.49, -2.19], "optB88-vdW": [-2.14, -1.84, -1.55], "RPBE": [-0.32, -0.02, 0.28]}, "log10_rate_constant_per_s": {"rev-vdW-DF2": [-20.9, -14.0, -9.1], "r²SCAN+rVV10": [-25.8, -18.0, -12.5], "optB88-vdW": [-18.9, -12.3, -7.7], "RPBE": [0.5, 3.7, 5.9], "range": [26.3, 21.7, 18.4], "range_without_RPBE": [6.9, 5.7, 4.8]}}, "in_rev-vdW-DF2": {"bonded": "C to 1 Ru (×5)", "bonds_to_the_slab_Å": {"C5–Ru(s)": [2.19], "C8–Ru(s)": [2.16], "C10–Ru(s)": [2.3], "C12–Ru(s)": [2.36], "C14–Ru(s)": [2.14]}, "own_bonds_Å": {"C1–C5": 1.51, "C5–C7": 1.45, "C7–C8": 1.46, "C8–C10": 1.48, "C10–C12": 1.43, "C7–C14": 1.47, "C12–C14": 1.47}, "bader_charge_e": -0.46, "bader_charges_e": {"C1": 0.02, "C5": -0.11, "C7": -0.08, "C8": -0.14, "C10": -0.12, "C12": -0.12, "C14": -0.14}, "work_function_eV": {"clean": 5.3, "with_it": 4.34}, "d_band_centre_of_the_bonded_atoms_when_clean_eV": -1.46, "largest_move_of_a_slab_atom_Å": 0.1, "wavenumbers_cm-1": "62 86 104 191 211 272 274 319 369 439 450 579 604 634 733 743 754 783 840 858 862 943 955 967 1010 1031 1038 1146 1185 1251 1279 1311 1343 1346 1388 1394 1426 2813 2901 2974 2980 3058 3070 3085 3099", "poses_and_their_eV_above_it_on_the_structures_mesh": [["C to 1 Ru (×5)", 0.0], ["C to 1 Ru (×5)", 0.04]], "structure_Å": "C1 0.00 0.00 2.90; H2 0.76 0.66 2.43; H3 -0.97 0.52 2.85; H4 0.28 -0.09 3.97; C5 -0.08 -1.36 2.24; H6 -0.92 -1.96 2.60; C7 1.15 -2.12 2.12; C8 2.51 -1.59 2.13; H9 2.75 -0.65 2.63; C10 3.44 -2.74 2.20; H11 4.43 -2.67 2.64; C12 2.66 -3.94 2.19; H13 3.01 -4.90 2.59; C14 1.24 -3.58 2.12; H15 0.47 -4.19 2.61; Ru(s) -0.35 -1.29 0.06; Ru(s) 2.39 -1.28 0.00; Ru(s) 3.71 -3.64 0.10; Ru(s) 0.99 -3.68 -0.01"}, "run_times": ["a search for a fragment's poses with the learned potential PET-MAD (79 atoms): 235 s on 16 vCPUs (AMD EPYC).", "relaxations with a learned potential, and not DFT (79 atoms): 21 s on one shared H100.", "rev-vdW-DF2 relaxation of a slab, 3 runs (64 to 79 atoms): 29 to 120 s each on 16 vCPUs (AMD EPYC).", "rev-vdW-DF2 single point on a slab, with a search for lower electronic states, 3 runs (64 to 79 atoms): 16 to 310 s each on 16 vCPUs (AMD EPYC).", "r²SCAN+rVV10 single point on a slab, with a search for lower electronic states, 2 runs (64 to 79 atoms): 104 to 130 s each on 16 vCPUs (AMD EPYC).", "optB88-vdW single point on a slab, with a search for lower electronic states, 2 runs (64 to 79 atoms): 32 to 41 s each on 16 vCPUs (AMD EPYC).", "RPBE single point on a slab, with a search for lower electronic states, 2 runs (64 to 79 atoms): 24 to 33 s each on 16 vCPUs (AMD EPYC).", "rev-vdW-DF2 force constants of an adsorbate by finite differences in the DFT code, 3 runs (79 atoms): 348 to 431 s each on 16 vCPUs (AMD EPYC)."]}